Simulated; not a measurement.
{"formula": "CaLa2Pd2", "space_group": "P4/mbm", "property": "plasma frequency and Fermi velocity", "method": {"name": "r²SCAN", "program": "The DFT code and BoltzTraP2 26.3.1", "known_error": "In our tests on 28 metals, its plasma frequencies missed the measured ones by 13% in the median and were mostly too high, most of all in the magnets Fe and FeSn, at 1.7 and 2.6 times the measured."}, "notes": ["BoltzTraP2 interpolated the bands from 1296 irreducible k-points. The sums over the Fermi surface are at 300 K, without spin–orbit coupling. The plasma frequency is Drude's, unscreened. All electrons are taken to have one mean free path λ, which isn't calculated. Correlations that make electrons heavier are left out."], "structure": {"cell": {"a": 8.066, "c": 4.167}, "sites": [["Ca", "2a", 0, 0, 0], ["La", "4h", 0.1628, 0.6628, 0.5], ["Pd", "4g", 0.3689, 0.8689, 0]], "relaxed_in": "r²SCAN", "starting_structure": "a calculated one from the Alexandria database"}, "values": {"plasma_frequency_eV": 3.1, "rms_fermi_velocity_1e5_m_per_s": 3.46, "resistivity_times_mean_free_path_1e-16_ohm_m2": 18.9, "lowest_plasma_frequency_eV": 3.08, "highest_plasma_frequency_eV": 3.13, "resistivity_times_mean_free_path_along_best_axis_1e-16_ohm_m2": 18.3, "resistivity_times_mean_free_path_along_worst_axis_1e-16_ohm_m2": 19.2}, "ground_state": {"method": "r²SCAN", "program": "dft", "energy_above_hull_meV_per_atom": 12, "magnetic_order": "none"}, "notes_on_the_results": {"notes": ["The plasma frequency is 3.08 eV in the ab plane and 3.13 along c, with a root mean square of 3.10. On their own k-mesh, these sums have 0.83 states per eV and atom at the Fermi level.", "The resistivity times λ is 19.2 × 10⁻¹⁶ Ω m² in the ab plane and 18.3 along c, with a harmonic mean of 18.9."]}, "run_times": {"this_property": ["r²SCAN single point with band energies (10 atoms, 160 k-points, bands at 42 k-points): 29 s on 4 vCPUs (AMD EPYC).", "r²SCAN single point with band energies, 9 runs (10 atoms, 160 k-points): from 15 s (bands at 90 k-points) to 35 s (bands at 648 k-points) on 16 vCPUs (AMD EPYC), summing to 3.6 min.", "BoltzTraP2, band interpolation and Boltzmann transport, 5 runs (10 atoms, 8 bands): from 2 s (42 irreducible k-points) to 13 s (1,296 irreducible k-points) on 4 vCPUs (AMD EPYC), summing to 25 s.", "Together these used 62 vCPU-minutes."]}}